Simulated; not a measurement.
{"formula": "V6MnSi", "space_group": "Pm-3", "property": "relaxed structure and formation energy", "method": {"name": "r²SCAN", "program": "dft", "known_error": "On magnetic metals in our tests, it missed measured formation enthalpies by 0.08 eV per atom and volumes by 2% on average. Its competing phases and elements may have used one too. Put on one zero, their energies agreed within 0.13 meV per atom in nine of ten, but about one magnetic run in fifty ended in another state."}, "notes": ["A learned potential took the relaxation's first steps, and DFT finished it. No distortion of lower symmetry was looked for, except any that an order of spins or orbitals brings, so the crystal may be unstable against one.", "The hull is built from a list of measured and predicted phases of these elements, in the same method. Most of those were relaxed by a learned potential and then loosely by DFT, which in a few left the potential's cell as it was.", "In our tests the cohesive energies of 22 transition metals missed by 0.4 eV per atom on average, and a compound carries its elements' errors in proportion.", "The states at the Fermi level are averaged over about 0.1 eV.", "The formation energy is relative to bcc V, antiferromagnetic δ-Mn (lower in r²SCAN than its usual form) and diamond Si.", "Our list of phases has no other structure of this formula, so none was compared.", "r²SCAN can give a metal moments that are too large, or that the real one lacks, and can choose the wrong order."], "structure": {"cell": {"a": 4.681}, "sites": [["V", "6f", 0.247, 0, 0.5], ["Mn", "1a", 0, 0, 0], ["Si", "1b", 0.5, 0.5, 0.5]], "relaxed_in": "r²SCAN", "before_relaxation": {"source": "a calculated one from the Alexandria database", "space_group": "Pm-3", "cell": {"a": 4.682}, "sites": [["V", "6f", 0.2458, 0, 0.5], ["Mn", "1a", 0, 0, 0], ["Si", "1b", 0.5, 0.5, 0.5]]}}, "values": {"formation_energy_eV_per_atom": -0.289, "energy_above_hull_meV_per_atom": 30, "cohesive_energy_eV_per_atom": 4.78, "band_gap_eV": 0.0, "states_at_fermi_level_per_eV_per_atom": 0.68, "unenhanced_sommerfeld_coefficient_mJ_per_K2_per_mol_of_atoms": 1.61, "density_g_per_cm3": 6.29, "volume_Å3_per_atom": 12.82, "magnetic_order": "ferrimagnetic", "kind_of_order_is_decided_in_this_method": true, "net_moment_μB_per_formula_unit": 0.11, "dimensions_of_bonding": 3, "is_polar": false, "nearest_neighbours_Å": {"V–V": 2.31, "V–Mn": 2.61, "V–Si": 2.62}, "neighbours": {"V": "10 V (1 at 2.31, 1 at 2.37 and 8 at 2.87 Å), 2 Mn at 2.61 Å and 2 Si at 2.62 Å", "Mn": "12 V at 2.61 Å [icosahedron]", "Si": "12 V at 2.62 Å [icosahedron]"}, "lowest_mixture_of_other_formulas": [{"formula": "V13Si3", "space_group": "Fm-3", "share_of_atoms": 0.667, "formation_energy_eV_per_atom": -0.395, "structure_is_from": "our own calculations"}, {"formula": "VMn", "space_group": "Pm-3m", "share_of_atoms": 0.25, "formation_energy_eV_per_atom": -0.224, "structure_is_from": "the Materials Project"}, {"formula": "V", "share_of_atoms": 0.083}], "energy_above_that_mixture_meV_per_atom": 30}, "notes_on_the_results": {"notes": ["The relaxed crystal is itself among the listed phases, one from Alexandria."]}, "run_times": {"relaxation_and_ground_state": ["The learned potential PET-OMat, first guess at the structure, which DFT may not use (8 atoms): 16 s on 4 vCPUs (Intel Xeon).", "r²SCAN single point, 10 runs (8 atoms): from 8 s (5×5×5 k-mesh, spin-polarised) to 33 s (432 k-points, spin-polarised, light settings) on 4 vCPUs (AMD EPYC), summing to 2.8 min.", "r²SCAN single point, 6 runs (16 atoms, spin-polarised): from 11 s (6×6×6 k-mesh, light settings) to 39 s (432 k-points) on 16 vCPUs (AMD EPYC), summing to 1.9 min.", "r²SCAN relaxation, 2 runs (spin-polarised): 11 s (8 atoms, 432 k-points, 6 steps) and 37 s (16 atoms, 180 k-points, 7 steps) on 16 vCPUs (AMD EPYC).", "r²SCAN single point, 2 runs (8 atoms, 432 k-points, spin-polarised, light settings): 41 to 69 s each on 4 vCPUs (AMD EPYC).", "r²SCAN single point (16 atoms, 216 k-points, spin-polarised, light settings): 40 s on 16 vCPUs (AMD EPYC).", "r²SCAN single point with band energies (8 atoms, 864 k-points, bands at 121 k-points, spin-polarised): 12 s on 16 vCPUs (AMD EPYC).", "Together these used 76 vCPU-minutes."]}}